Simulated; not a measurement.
{"formula": "Sc3TiNb3N8", "space_group": "R-3m", "property": "relaxed structure and formation energy", "method": {"name": "r²SCAN", "program": "dft", "known_error": "On compounds other than oxides and halides in our tests, it missed measured formation enthalpies by 0.06 eV per atom and volumes by 1.6% on average. Its competing phases and elements may have used any of our builds. Put on one zero, their energies agreed within 0.13 meV per atom in nine of ten, but about one magnetic run in fifty ended in another state."}, "notes": ["A learned potential took the relaxation's first steps, and DFT finished it. No distortion of lower symmetry was looked for, except any that an order of spins or orbitals brings, so the crystal may be unstable against one.", "The hull is built from a list of measured and predicted phases of these elements, in the same method. Most of those were relaxed by a learned potential and then loosely by DFT, which in a few left the potential's cell as it was.", "In our tests the cohesive energies of 22 transition metals missed by 0.4 eV per atom on average, and a compound carries its elements' errors in proportion.", "The states at the Fermi level are averaged over about 0.1 eV.", "A label such as N1 counts that element's sites, in the structure's order.", "The formation energy is relative to hcp Sc (ferromagnetic in r²SCAN, unlike the real metal; the moments lower that metal by about 40 meV per Sc atom), ω-Ti (lower in r²SCAN than its usual form), bcc Nb and N₂ molecules.", "Our list of phases has no other structure of this formula, so none was compared."], "structure": {"cell": {"a": 6.144, "c": 15.475}, "sites": [["Sc", "9d", 0.5, 0, 0.5], ["Ti", "3a", 0, 0, 0], ["Nb", "9e", 0.5, 0, 0], ["N", "6c", 0, 0, 0.2499], ["N", "18h", 0.1604, 0.8396, 0.0761]], "relaxed_in": "r²SCAN", "before_relaxation": {"source": "a calculated one from the Alexandria database", "space_group": "R-3m", "cell": {"a": 6.178, "c": 15.587}, "sites": [["Sc", "9d", 0.5, 0, 0.5], ["Ti", "3a", 0, 0, 0], ["Nb", "9e", 0.5, 0, 0], ["N", "6c", 0, 0, 0.2495], ["N", "18h", 0.1605, 0.8395, 0.0768]]}}, "values": {"formation_energy_eV_per_atom": -1.686, "energy_above_hull_meV_per_atom": 80, "cohesive_energy_eV_per_atom": 6.64, "band_gap_eV": 0.0, "states_at_fermi_level_per_eV_per_atom": 0.23, "unenhanced_sommerfeld_coefficient_mJ_per_K2_per_mol_of_atoms": 0.55, "density_g_per_cm3": 5.65, "volume_Å3_per_atom": 11.24, "magnetic_order": "none", "dimensions_of_bonding": 3, "is_polar": false, "nearest_neighbours_Å": {"Ti–N": 2.07, "Nb–N": 2.16, "Sc–N": 2.19}, "neighbours": {"Sc": "6 N (2 at 2.19 and 4 at 2.23 Å), 4 Sc at 3.07 Å, 4 Nb at 3.13 Å and 2 Ti at 3.13 Å [ScN₆ octahedron, angles 83 to 97°]", "Ti": "6 N at 2.07 Å, 6 Nb at 3.07 Å and 6 Sc at 3.13 Å [TiN₆ octahedron]", "Nb": "6 N (4 at 2.16 and 2 at 2.19 Å), 4 Nb at 3.07 Å, 2 Ti at 3.07 Å and 4 Sc at 3.13 Å [NbN₆ octahedron, angles 85 to 95°]", "N1": "3 Sc at 2.19 Å and 3 Nb at 2.19 Å", "N2": "1 Ti at 2.07 Å, 2 Nb at 2.16 Å and 2 Sc at 2.23 Å"}, "lowest_mixture_of_other_formulas": [{"formula": "ScNbN2", "space_group": "P6_3/mmc", "share_of_atoms": 0.8, "formation_energy_eV_per_atom": -1.874, "structure_is_by_analogy": true}, {"formula": "Ti8N9", "space_group": "P-1", "share_of_atoms": 0.142, "formation_energy_eV_per_atom": -1.872, "structure_is_from": "our own calculations"}, {"formula": "N2", "space_group": "Pa-3", "share_of_atoms": 0.058, "formation_energy_eV_per_atom": -0.016, "structure_is_from": "the Materials Project"}], "energy_above_that_mixture_meV_per_atom": 80}, "notes_on_the_results": {"notes": ["Through its 6 N, Sc shares edges with 4 Sc, 2 Ti and 4 Nb, and corners with 6 Nb. Through its 6 N, Ti shares edges with 6 Sc and 6 Nb. Through its 6 N, Nb shares edges with 4 Sc, 2 Ti and 4 Nb, and corners with 6 Sc.", "No lower state came from starting with parallel spins."]}, "run_times": {"relaxation_and_ground_state": ["The learned potential PET-MAD, first guess at the structure, which DFT may not use (15 atoms): 13 s on 4 vCPUs (AMD EPYC).", "r²SCAN single point, 5 runs (15 atoms): from 8 s (6×6×6 k-mesh, light settings) to 16 s (8×8×8 k-mesh) on 4 vCPUs (AMD EPYC), summing to 61 s.", "r²SCAN relaxation, 2 runs (15 atoms): 10 s (8×8×8 k-mesh, 3 steps) and 16 s (6×6×6 k-mesh, 5 steps) on 16 vCPUs (AMD EPYC).", "r²SCAN single point with band energies (15 atoms, 320 k-points, bands at 162 k-points): 12 s on 16 vCPUs (AMD EPYC).", "Together these used 15 vCPU-minutes."]}}